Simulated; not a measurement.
{"formula": "CoSi2", "space_group": "Fm-3m", "property": "phonon-limited electrical resistivity", "method": {"name": "Harmonic phonons and their coupling to the electrons by linear response in r²SCAN, without spin–orbit coupling, and then the Boltzmann equation, whose result our own script scales to the converged plasma energy", "program": "dft", "known_error": "In our tests it gave 0.35 to 1.6 times the measured resistivities of 37 compounds, and typically 0.85 times."}, "notes": ["The mesh of phonons stands for a supercell 15 Å wide. The electrons' smearing of 0.4 eV, with which the phonons were calculated, can hide a weak charge-density wave.", "The wire is a square one, whose walls scatter every electron diffusely.", "In our tests on 20 superconductors, λ in r²SCAN was typically 1.5 times the value inferred from experiment."], "caution": "Some of these results are doubtful; see the notes after them.", "values": {"resistivity_300K_microohm_cm": 9.0, "resistivity_rise_300K_percent_per_K": 0.42, "resistivity_77K_microohm_cm": 0.74, "resistivity_of_8nm_wire_along_best_of_three_axes_300K_microohm_cm": 19, "current_weighted_mean_free_path_300K_nm": 11, "drude_lifetime_300K_fs": 13, "electronic_thermal_conductivity_by_wiedemann_franz_300K_W_per_m_K": 81, "plasma_energy_eV": 6.6, "root_mean_square_fermi_speed_1e6_m_per_s": 0.8, "states_of_both_spins_at_fermi_level_per_eV_per_atom": 0.32, "electron_phonon_coupling_lambda": 0.39, "transport_electron_phonon_coupling": 0.38, "phonon_energy_below_which_half_of_the_transport_coupling_lies_meV": 33}, "measured": ["The measured resistivity is 15 μΩ cm, including a residual 2.5 μΩ cm, at 290 K, by four-probe resistance measurement, on an epitaxial film (Chiu et al., arXiv:1702.05566, 2017).", "A measured resistivity includes scattering by defects, and in a magnet by spins.", "Measured: plasma energy 5.8 eV (optical).", "Measured: resistivity 17.2 μΩ cm (single crystal, 298 K, high residual resistivity from defects).", "Measured: resistivity 15 μΩ cm (single crystal, 298 K, high residual resistivity from defects)."], "structure": {"cell": {"a": 5.315}, "sites": [["Co", "4a", 0, 0, 0], ["Si", "8c", 0.25, 0.25, 0.25]], "relaxed_in": "r²SCAN", "starting_structure": "a measured one from the Crystallography Open Database"}, "ground_state": {"method": "r²SCAN", "program": "dft", "energy_above_hull_meV_per_atom": 0, "magnetic_order": "none"}, "notes_on_the_results": {"notes": ["In μΩ cm, the resistivity is 1207 times the transport coupling, λ_tr, over the square of the plasma energy in eV, times 0.87 for how fully 300 K excites the phonons, and times 0.98 for the rest: the current favours the states that scatter least, and the bands change within kT of the Fermi level. The rise with temperature and the value at 77 K are by Ziman's formula, which at 77 K lay 10 to 80% above the full Boltzmann equation in our tests.", "The mean free path isn't scaled to the converged plasma energy, and its convergence with the mesh for the Fermi surface wasn't checked. With an eighth of the points on the mesh for the Fermi surface, the resistivity comes out within 1%, and the wire's differs by 3%. The full mesh's density of states is within 3% of the converged one. The phonons' own mesh wasn't refined."]}, "run_times": {"this_property": ["r²SCAN single point (3 atoms, 6×6×6 k-mesh): 1 s on 4 vCPUs (AMD EPYC).", "r²SCAN relaxation, 2 runs (3 atoms, 2 steps): 2 s (1,024 k-points) and 5 s (18×18×18 k-mesh) on 4 vCPUs (AMD EPYC).", "r²SCAN DFPT electron–phonon coupling with its ground state, Boltzmann resistivity and Eliashberg equations (3 atoms, 12×12×12 k-mesh, 4×4×4 q-mesh, 32×32×32 fine k- and q-mesh): 6.1 min on 16 vCPUs (AMD EPYC).", "Together these used 98 vCPU-minutes."]}}